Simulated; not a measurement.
{"formula": "La3Ru2Ge4", "space_group": "C2/m", "property": "plasma frequency and Fermi velocity", "method": {"name": "r²SCAN", "program": "The DFT code and BoltzTraP2 26.3.1", "known_error": "In our tests on 28 metals, its plasma frequencies missed the measured ones by 13% in the median and were mostly too high, most of all in the magnets Fe and FeSn, at 1.7 and 2.6 times the measured."}, "notes": ["BoltzTraP2 interpolated the bands from 853 irreducible k-points. The sums over the Fermi surface are at 300 K, without spin–orbit coupling. The plasma frequency is Drude's, unscreened. All electrons are taken to have one mean free path λ, which isn't calculated. Correlations that make electrons heavier are left out."], "structure": {"cell": {"a": 11.475, "b": 4.377, "c": 8.477, "beta": 108.65}, "sites": [["La", "2a", 0, 0, 0], ["La", "4i", 0.3847, 0, 0.3063], ["Ru", "4i", 0.3056, 0, 0.6376], ["Ge", "4i", 0.1107, 0, 0.3979], ["Ge", "4i", 0.2882, 0, 0.9188]], "relaxed_in": "r²SCAN", "starting_structure": "a calculated one, made by putting other elements into a structure from the Materials Project or the Crystallography Open Database and relaxing it with the learned potential PET-OMat"}, "values": {"plasma_frequency_eV": 2.49, "rms_fermi_velocity_1e5_m_per_s": 3.18, "resistivity_times_mean_free_path_1e-16_ohm_m2": 27.1, "lowest_plasma_frequency_eV": 1.74, "highest_plasma_frequency_eV": 2.81, "resistivity_times_mean_free_path_along_best_axis_1e-16_ohm_m2": 21.3, "resistivity_times_mean_free_path_along_worst_axis_1e-16_ohm_m2": 49.0}, "ground_state": {"method": "r²SCAN", "program": "dft", "energy_above_hull_meV_per_atom": 43, "magnetic_order": "none"}, "notes_on_the_results": {"notes": ["The plasma frequency is 2.81 eV along b, 2.76 at 14° from a and 1.74 at 14° from the normal to the ab plane, with a root mean square of 2.49. On their own k-mesh, these sums have 0.53 states per eV and atom at the Fermi level.", "The resistivity times λ is 21.3 × 10⁻¹⁶ Ω m² along b, 22.9 at 16° from a and 49.0 at 16° from the normal to the ab plane, with a harmonic mean of 27.1."]}, "run_times": {"this_property": ["r²SCAN single point with band energies, 5 runs (9 atoms, 240 k-points): from 13 s (bands at 128 k-points) to 35 s (bands at 853 k-points) on 16 vCPUs (AMD EPYC), summing to 2.1 min.", "BoltzTraP2, band interpolation and Boltzmann transport, 3 runs (9 atoms, 6 bands): from 3 s (128 irreducible k-points) to 5 s (853 irreducible k-points) on 4 vCPUs, summing to 11 s.", "Together these used 34 vCPU-minutes."]}}